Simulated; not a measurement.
{"step": "AlH2(iPr-amd)* → AlH(iPr-amd)* + H*", "abbreviations": {"iPr-amd": "N,N'-diisopropylacetamidinate, C8H17N2"}, "face": "η₂-CuAl(001)", "about": "Part of a network of reactions for the thermal atomic layer deposition of CuAl on itself. The slab was cut from the crystal at rev-vdW-DF2's lattice (a = 12.064, b = 4.085, c = 6.914 Å), and is 11.3 Å thick, with its lowest 70% of atoms held and Al and Cu outermost. That cell is monoclinic, with β = 124.9°. In rev-vdW-DF2 it had the lowest surface energy of 43 endings of 6 low-index faces that aren't polar, each in its smallest cell, at chemical potentials midway between those of the film's equilibria with its two neighbouring solids. In rev-vdW-DF2's tests of this slab with Cl, CO and an adatom, a finer k-mesh than the energies' moved an energy of adsorption by up to 0.02 eV (1.6%), a wider cell (where the site was the same) by 0.01 eV (1.1%), and more held layers by 0.05 eV (3.6%), where the percentages are of those energies' mean size. The film is taken to be this form of the crystal, though it may grow in another, or be amorphous.", "method": "Plane-wave PAW DFT in our DFT code. rev-vdW-DF2 made the structures and vibrations, from starts that learned potentials proposed, and r²SCAN+rVV10, optB88-vdW and RPBE are single points on those structures. optB88-vdW is close kin to rev-vdW-DF2, so their agreement shows little, and RPBE has no dispersion, so it binds large fragments too weakly. A star marks what is adsorbed. Each fragment is alone in its cell on a clean face, where a film that grows is crowded and rough. Energies are electronic, with no zero-point energy unless they say so. The slab is Al72Cu66, with its lowest 96 atoms held, in a cell of 1.48 nm² by 30 Å, with a dipole correction. Its k-mesh is 2×2 shifted for structures and 3×3 shifted for energies, which are extrapolated from a Gaussian smearing of 0.2 eV. Each energy had a search for lower electronic states. rev-vdW-DF2's also tested for a magnet, and the other methods have spin only where it found one. Wavenumbers are with the slab held still, so by the reduced mass the stretch of a bond to one of its atoms is too low, by up to about half where that atom is much the lighter. Reactants and products are each at their lowest found, and apart, from runs that aren't among those timed here. Free molecules and solids were relaxed in rev-vdW-DF2 too, in cells and meshes of their own, and each method has one cutoff for them and the slab. Atoms count as bonded within 1.22 times the sum of their covalent radii plus 0.1 Å, and hollows of different stacking aren't told apart.", "search": "The learned potential PET-MAD began 18 scans and 40 guesses with the bonds half made, and refined the lowest, which it also tried at 24 other places. Another learned potential climbed from 32 copies of the lowest tops. DFT tried 4 of the lowest paths, and a lower one may exist. Moves between sites and conformers are taken to be faster than the step. One calculator jumped between all these structures, which is the likely cause of any warning on its trajectory's energy.", "known_errors": ["Against 15 barriers of small molecules on Ru, Rh, Ir and NiAl, derived from measurements (three are those of functionals that match molecular beams, one of them RPBE), the mean absolute error was 0.41 eV (46% of the mean size) in rev-vdW-DF2, 0.50 (55%) in r²SCAN+rVV10, 0.35 (39%) in optB88-vdW and 0.16 (18%) in RPBE. On average rev-vdW-DF2 put the 7 from the gas 0.56 eV (77%) too low, the 5 splittings on the surface 0.29 eV (31%) too low and the 3 recombinations 0.28 eV (22%) too high. In rev-vdW-DF2, 29 differences between them of over 0.2 eV (0.87 on average) were 58% off, and 86% had the right sign. So rev-vdW-DF2 missed our pass mark (0.2 eV and 25%, with differences under 50% off and 85% right in sign). RPBE met it. Trends between faces are barely tested. No measured case had a halogen, a precursor or a large ligand, or was on Mo or a silicide.", "In all 26 whole reactions that were checked against tabulated enthalpies (of metal halides, carbonyls and RuO₄), all four methods put the way from the gaseous precursor to the film too far uphill, by a mean 1.6 to 1.9 eV a molecule (47% to 57% of the mean size). Their spread doesn't show this error, and how it's shared among the steps is unknown.", "A random 162 steps were searched again on PET-MAD alone, about three times as hard and from another seed. In rev-vdW-DF2 its top was over 0.1 eV lower (about 14% of a typical barrier) in 24, and that much higher in 11. Only 10 of the lower ones were converged saddles that lead to the products, and those were at most 0.5 eV lower.", "As a test of the program alone, VASP made r²SCAN+rVV10 single points on the same structures for 1099 steps of smaller fragments without spin. Its barriers differed from our DFT code's by a mean 0.004 eV (0.6% of their mean size), and by at most 0.03."], "outcome": "The top is a saddle that was converged on DFT's forces, with a negative curvature along its mode. DFT relaxations from its two sides gave the structures before and after it. Those could stop at 0.05 eV/Å, so either may be a shelf and no true minimum.", "top_above_the_reactants_eV": {"rev-vdW-DF2": 0.99, "r²SCAN+rVV10": 1.12, "optB88-vdW": 0.99, "RPBE": 0.91, "range": "0.21 eV, 21% of their mean size (0.13 eV without RPBE)"}, "top_above_the_free_molecule_eV": {"rev-vdW-DF2": -1.17, "r²SCAN+rVV10": -1.39, "optB88-vdW": -1.23, "RPBE": 0.42, "range": "1.81 eV, 172% of their mean size (0.22 eV without RPBE)", "signs": "differ, but only by RPBE's"}, "reaction_energy_eV": {"rev-vdW-DF2": -0.08, "r²SCAN+rVV10": 0.17, "optB88-vdW": -0.22, "RPBE": 0.32, "range": "0.54 eV, 273% of their mean size (0.39 eV without RPBE)", "signs": "differ"}, "rates": {"about": "By transition-state theory, at kT/h over the highest in free energy of the top and the two sides, with no tunnelling, diffusion or count of equivalent paths. Where two fragments meet, a constant is per site, and is to be multiplied by both coverages. The adsorbate's atoms vibrate harmonically on a rigid slab, with imaginary modes and those under 50 cm⁻¹ raised to that, which understates the entropy of what is loosely bound.", "°C": [200, 300, 400], "forward": {"rev-vdW-DF2_zero_point_change_to_the_top_eV": -0.09, "rev-vdW-DF2_prefactor_over_the_top_at_300_°C_per_s": "2.0e+13", "log10_rate_constant_per_s": {"rev-vdW-DF2": [3.6, 5.4, 6.6], "r²SCAN+rVV10": [2.2, 4.2, 5.6], "optB88-vdW": [3.5, 5.3, 6.6], "RPBE": [4.4, 6.0, 7.2], "range": [2.2, 1.8, 1.6], "range_without_RPBE": [1.4, 1.2, 1.0]}}, "backward": {"rev-vdW-DF2_zero_point_change_to_the_top_eV": -0.01, "rev-vdW-DF2_prefactor_over_the_top_at_300_°C_per_s": "6.3e+14", "log10_rate_constant_per_s": {"rev-vdW-DF2": [3.5, 5.5, 7.0], "r²SCAN+rVV10": [4.7, 6.5, 7.8], "optB88-vdW": [1.9, 4.2, 5.8], "RPBE": [8.6, 9.7, 10.5], "range": [6.7, 5.5, 4.7], "range_without_RPBE": [2.8, 2.3, 2.0]}}, "from_the_gas": {"about": "Of an ideal gas that is trapped at every collision, and then either leaves or takes this step, on 15 sites a nm².", "collisions_per_site_and_s_at_10_Pa": [6200.0, 5600.0, 5200.0], "log10_chance_per_collision": {"rev-vdW-DF2": [0.0, 0.0, 0.0], "r²SCAN+rVV10": [0.0, 0.0, 0.0], "optB88-vdW": [0.0, 0.0, 0.0], "RPBE": [-10.9, -10.0, -9.4], "range": [10.9, 10.0, 9.4], "range_without_RPBE": [0.0, 0.0, 0.0]}}}, "in_rev-vdW-DF2": {"apart": {"AlH2(iPr-amd)*": "Al to 3 Al and 2 Cu; N to 1 Al; H to 1 Al (×2)", "AlH(iPr-amd)*": "Al to 2 Al and 1 Cu; C to 1 Al; N to 1 Al (×2)", "H*": "H to 1 Al"}, "along_the_path": {"before": {"eV_against_the_top_on_the_structures_mesh": -0.93, "parting_Al1–H29_Å": 1.75, "bonded": "Al to 3 Al and 2 Cu; N to 1 Al; H to 1 Al (×2)"}, "top": {"eV_against_the_top_on_the_structures_mesh": 0.0, "parting_Al1–H29_Å": 3.08, "bonded": "Al to 3 Al and 2 Cu; N to 1 Al; H to 1 Al (×2)"}, "after": {"eV_against_the_top_on_the_structures_mesh": -0.28, "parting_Al1–H29_Å": 3.58, "bonded": "Al to 3 Al and 2 Cu; N to 1 Al; H to 1 Al and 1 Cu; H to 1 Al"}}, "at_the_top": {"bonds_to_the_slab_Å": {"Al1–Al(s)": [2.62, 2.75, 2.9], "Al1–Cu(s)": [2.64, 2.71], "N7–Al(s)": [2.06], "H29–Al(s)": [1.68], "H30–Al(s)": [1.82]}, "own_bonds_Å": {"Al1–C6": 2.44, "C2–C6": 1.5, "Al1–N7": 2.06, "C6–N7": 1.41, "N7–C8": 1.51, "C8–C10": 1.53, "C8–C14": 1.53, "Al1–N18": 1.99, "C6–N18": 1.31, "N18–C19": 1.47, "C19–C21": 1.53, "C19–C25": 1.53, "Al1–H30": 1.71}, "bader_charge_e": -0.98, "bader_charges_e": {"Al1": 1.49, "C2": 0.01, "C6": 0.95, "N7": -1.47, "C8": 0.3, "C10": 0.0, "C14": 0.01, "N18": -1.33, "C19": 0.35, "C21": 0.02, "C25": 0.02}, "work_function_eV": {"clean": 4.1, "with_it": 2.99}, "d_band_centre_of_the_bonded_atoms_when_clean_eV": -3.58, "largest_move_of_a_slab_atom_Å": 0.27, "wavenumbers_cm-1": "632i 43 53 56 66 84 93 99 114 128 144 172 200 209 230 237 248 260 262 282 290 368 384 412 426 471 508 516 523 580 626 653 769 817 866 900 903 910 919 932 964 1011 1038 1048 1100 1109 1113 1146 1150 1162 1237 1300 1302 1331 1339 1346 1348 1351 1364 1366 1369 1405 1421 1423 1429 1433 1434 1443 1448 1450 1454 1485 1546 2869 2923 2928 2932 2933 2942 2947 2995 2998 2999 3005 3011 3012 3014 3016 3021 3041", "structure_Å": "Al1 0.00 0.00 1.59; C2 2.58 -1.85 3.89; H3 3.37 -1.13 4.15; H4 3.01 -2.64 3.27; H5 2.21 -2.31 4.82; C6 1.47 -1.18 3.14; N7 0.71 -1.84 2.16; C8 -0.14 -2.97 2.69; H9 -0.83 -3.18 1.84; C10 0.63 -4.25 3.01; H11 1.38 -4.48 2.23; H12 -0.07 -5.10 3.06; H13 1.15 -4.19 3.98; C14 -1.00 -2.54 3.87; H15 -1.71 -3.34 4.13; H16 -0.39 -2.34 4.77; H17 -1.59 -1.64 3.64; N18 1.13 0.07 3.23; C19 1.75 1.06 4.13; H20 2.22 0.50 4.96; C21 0.64 1.94 4.70; H22 -0.12 1.34 5.22; H23 0.14 2.49 3.88; H24 1.06 2.67 5.40; C25 2.81 1.88 3.41; H26 3.58 1.24 2.94; H27 2.35 2.49 2.62; H28 3.31 2.56 4.12; H29 -0.08 3.08 1.54; H30 -1.65 -0.44 1.72; Cu(s) -0.07 -0.15 -1.11; Al(s) -2.32 -0.85 0.08; Cu(s) 2.00 0.55 -0.04; Al(s) -0.05 2.17 0.13; Al(s) 1.38 -1.94 0.22"}}, "notes": ["Whatever has over nine atoms other than H is in a wider cell than the rest. Each energy is taken against its own cell's clean slab.", "No barrier was sought between the gas and its adsorbed state."], "run_times": ["a search for a fragment's poses with the learned potential PET-MAD (168 atoms): 2,745 s on 16 vCPUs (Intel Xeon).", "a search for a step's saddles with the learned potential PET-MAD (168 atoms): 1,841 s on 16 vCPUs (Intel Xeon).", "rev-vdW-DF2 search for a saddle and its ends in our DFT code, with the learned potential PET-MAD choosing the steps, 2 runs (168 atoms): 898 to 2,073 s each on 16 vCPUs (AMD EPYC, Intel Xeon).", "rev-vdW-DF2 relaxation of a slab in our DFT code (138 atoms): 83 s on 16 vCPUs (AMD EPYC).", "rev-vdW-DF2 single point on a slab in our DFT code, with a search for lower electronic states, 3 runs (138 to 168 atoms): 58 to 892 s each on 16 vCPUs (AMD EPYC, Intel Xeon).", "r²SCAN+rVV10 single point on a slab in our DFT code, with a search for lower electronic states, 2 runs (138 to 168 atoms): 294 to 311 s each on 16 vCPUs (AMD EPYC).", "optB88-vdW single point on a slab in our DFT code, with a search for lower electronic states, 2 runs (138 to 168 atoms): 238 to 327 s each on 16 vCPUs (Intel Xeon).", "RPBE single point on a slab in our DFT code, with a search for lower electronic states, 2 runs (138 to 168 atoms): 166 to 172 s each on 16 vCPUs (Intel Xeon).", "searches for saddles and their ends with a learned potential, and not DFT (168 atoms): 17 s on one shared H100.", "rev-vdW-DF2 force constants of an adsorbate by finite differences in our DFT code, 5 runs (168 atoms): 1,145 to 4,254 s each on 16 vCPUs (AMD EPYC, Intel Xeon)."]}